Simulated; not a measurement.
{"formula": "Sr2FeO3", "space_group": "Immm", "property": "lattice thermal conductivity", "of": {"temperature_K": 300}, "method": {"name": "the phonons' Boltzmann equation with three-phonon, four-phonon and isotope scattering but none by spins, and wave-like tunnelling between branches, on forces from r²SCAN+U", "program": "The DFT code, phono3py 4.13 and FourPhonon 1.3, with our own scripts for the force constants", "known_error": "In our test of r²SCAN near 300 K on 44 crystals that are bonded in three dimensions, it lay typically 13% above single crystals' measured values and 50% above polycrystals', and one in ten was off by a factor of 2. None of those was a metal or a magnet, or held hydrogen."}, "notes": ["The crystal is taken as perfectly ordered, and any mixing of its elements on one kind of site, as in a solid solution, would usually lower the conductivity, and greatly if their masses differ widely.", "The conductivity is a mean over directions, for the perfect lattice as it is at 0 K, whether or not that survives to this temperature.", "The force constants were fitted to the forces in 76 randomly displaced supercells, with Born charges found by perturbation theory with PBEsol+U, on the crystal as relaxed in that, with a U of 3.5 eV on Fe.", "The strongest bonds set the cubic forces' share, which says little of a loosely held atom.", "The carriers' medians are weighted by the heat that each mode carries, and that of the free path needn't be the product of the other two. These medians follow whichever modes still carry the heat, so more scattering can raise them.", "Branches are counted from the lowest at each wavevector.", "The phonons' mesh has 1,950 wavevectors, and a listed mode's share of the heat is that of all its equivalent wavevectors together. The modes nearest Γ also stand for the longer waves that the mesh misses, so their shares, and those of the lowest frequencies, depend on the mesh.", "Tunnelling between branches is in the conductivity, and is left out of the shares of the heat and of the medians.", "The grains' walls are taken to scatter every phonon. The values by axis within one grain have the bulk crystal's tunnelling.", "An element's sites are numbered in the order in which the structure lists them.", "The heat capacity and the diffusivity too are the vibrations' alone.", "Wavevectors q are in the reciprocal axes of the conventional cell.", "The remaining notes are on the crystal's structure and ground state.", "In our tests on oxides, the gap in r²SCAN with a U missed measured ones by 0.5 eV on average, and was about as often too wide as too narrow.", "r²SCAN+U can choose the wrong magnetic order, or give one to a crystal that really has none."], "caution": "The crystal's structure or ground state is in some doubt; see the notes after the results.", "structure": {"cell": {"a": 3.532, "b": 3.942, "c": 12.936}, "sites": [["Sr", "4i", 0, 0, 0.3504], ["Fe", "2a", 0, 0, 0], ["O", "2d", 0.5, 0, 0.5], ["O", "4i", 0, 0, 0.1571]], "relaxed_in": "r²SCAN+U (U = 2.5 eV on Fe)", "starting_structure": "a calculated one from the Materials Project"}, "values": {"conductivity_W_per_m_K": 6.8, "conductivity_by_axis_W_per_m_K": {"a": 5.4, "b": 7.9, "c": 7.0}, "isotopically_pure_conductivity_W_per_m_K": 6.8, "conductivity_in_100_nm_grains_W_per_m_K": 4.7, "conductivity_by_axis_within_one_100_nm_grain_W_per_m_K": {"a": 4.3, "b": 5.5, "c": 4.3}, "frequency_below_which_heat_is_carried_in_100_nm_grains_cm-1": {"50%": 103, "90%": 254}, "percent_of_heat_by_the_lowest_three_branches_in_100_nm_grains": 60, "lattice_thermal_diffusivity_mm2_per_s": 2.8, "isochoric_heat_capacity_MJ_per_m3_K": 2.39, "heat_carriers": {"median_free_path_nm": 24, "median_speed_km_per_s": 3.2, "median_lifetime_ps": 6.7, "percent_of_heat_capacity_that_carries_half_the_heat": 1.3}, "frequency_below_which_heat_is_carried_cm-1": {"50%": 78, "90%": 215}, "percent_of_heat_by_frequency_cm-1": {"0 to 50": 29, "50 to 100": 33, "100 to 150": 18, "150 to 200": 8, "200 to 250": 4, "250 to 300": 2, "over 300": 5}, "percent_of_heat_by_branch": {"1": 15, "2": 34, "3": 23, "4": 5, "5": 7, "6": 2, "7 to 18": 15}, "modes_that_carry_the_most_heat": [{"branch": 2, "at": "q = (0, 0, 1/5)", "equivalent_wavevectors": 2, "frequency_cm-1": 21, "speed_km_per_s": 4.0, "lifetime_ps": 320, "percent_of_heat": 5.6}, {"branch": 2, "at": "q = (0, 1/13, 0)", "equivalent_wavevectors": 2, "frequency_cm-1": 27, "speed_km_per_s": 4.1, "lifetime_ps": 180, "percent_of_heat": 4.6}, {"branch": 3, "at": "q = (0, 1/13, 1/5)", "equivalent_wavevectors": 4, "frequency_cm-1": 56, "speed_km_per_s": 6.6, "lifetime_ps": 28, "percent_of_heat": 2.8}, {"branch": 3, "at": "q = (1/15, 1/13, 1/5)", "equivalent_wavevectors": 8, "frequency_cm-1": 62, "speed_km_per_s": 6.0, "lifetime_ps": 12, "percent_of_heat": 1.8}, {"branch": 3, "at": "q = (0, 1/13, 0)", "equivalent_wavevectors": 2, "frequency_cm-1": 40, "speed_km_per_s": 6.1, "lifetime_ps": 31, "percent_of_heat": 1.7}, {"branch": 3, "at": "q = (1/15, 0, 1/5)", "equivalent_wavevectors": 4, "frequency_cm-1": 44, "speed_km_per_s": 5.5, "lifetime_ps": 22, "percent_of_heat": 1.5}, {"branch": 3, "at": "q = (0, 0, 1/5)", "equivalent_wavevectors": 2, "frequency_cm-1": 33, "speed_km_per_s": 6.3, "lifetime_ps": 35, "percent_of_heat": 1.5}, {"branch": 3, "at": "q = (1/15, 0, 0)", "equivalent_wavevectors": 2, "frequency_cm-1": 33, "speed_km_per_s": 5.2, "lifetime_ps": 35, "percent_of_heat": 1.4}], "heat_capacity_weighted_anharmonic_linewidth_percent_of_frequency": 2.7, "cubic_forces_at_classical_thermal_displacements_percent_of_harmonic": 16, "four_phonon_percent_of_heat_carrying_phonons_scattering": 7, "tunnelling_percent_of_conductivity": 4}, "ground_state": {"method": "r²SCAN+U", "program": "dft", "energy_above_hull_meV_per_atom": 6, "magnetic_order": "antiferromagnetic"}, "notes_on_the_results": {"notes": ["The forces are those of the antiferromagnetic state that was calculated, at 0 K. Its spins or orbitals then have less symmetry than the crystal, so the fit averages the force constants over their domains, and misses the harmonic forces by 0.7%. Heat that the spins carry is left out, and so is their scattering of phonons. That scattering would lower the lattice's part, above all where the spins are disordered. In our test at 300 K, MnF₂, MnO and MnTe, and NiO and Fe₂O₃ with a U, came out at 0.7 to 1.4 times their measured conductivities, but Cr₂O₃ at 3.4 times.", "The conductivity would be 7% higher without four-phonon scattering, and unchanged in the relaxation-time approximation.", "Our own correction for the longest sound waves, which phono3py's mesh samples poorly, gives 10% of the conductivity.", "Tunnelling isn't calculated again for the mean values without four-phonon scattering, with one isotope of each element and in grains, but is held at 0.29 W/(m K).", "By the fitted force constants, the lowest optical mode at Γ is 117 cm⁻¹, moving the atoms mostly along a, with 96% of its kinetic energy on Sr; and the lowest mode of the waves that double the cell, at the zone-boundary point q = (0, 0, 1), is 65 cm⁻¹, moving the atoms mostly along a, with 57% of its kinetic energy on Sr, 25% on Fe and 18% on O (15% on O1).", "A separate calculation of its harmonic spectrum, by frozen waves, found no imaginary mode at its own wavevectors.", "The remaining notes are on the crystal's structure and ground state.", "The lowest calculated mixture of competing phases rests on the fitted energy of Fe, with which that metal's compounds are usually off by 0.1 eV for each of its atoms, and seldom by over 0.3. Alloys and other metal-rich compounds of Fe are left out in r²SCAN+U, and one of them might lower the mixture."]}, "run_times": {"this_property": ["Drawing of randomly displaced supercells: 1 s on 4 vCPUs (Intel Xeon).", "r²SCAN+U single point, 80 runs (spin-polarised): from 13 s (36 atoms, 2×2×2 k-mesh) to 73 s (60 atoms, 16 k-points) on 16 vCPUs (AMD EPYC), summing to 42 min.", "PBEsol+U single point, 4 runs (12 atoms, spin-polarised): from 5 s (36 k-points, light settings) to 8 s (60 k-points) on 4 vCPUs (AMD EPYC), summing to 26 s.", "PBEsol+U single point (12 atoms, 240 k-points, spin-polarised): 8 s on 16 vCPUs (AMD EPYC).", "PBEsol+U search for the lowest filling of the orbitals, 2 runs (12 atoms, 20 k-points, spin-polarised, light settings): 4 s each on 4 vCPUs (AMD EPYC).", "PBEsol+U relaxation (12 atoms, 60 k-points, spin-polarised, 6 steps): 8 s on 16 vCPUs (AMD EPYC).", "PBEsol+U single point with band energies, 2 runs (12 atoms, 240 k-points, spin-polarised): 9 s (bands at 35 k-points) and 14 s (bands at 95 k-points) on 16 vCPUs (AMD EPYC).", "PBEsol+U DFPT permittivity and Born charges with their ground state (12 atoms, 90 k-points, 144-point k-mesh for the field's response in a reduced basis, 1,080-point k-mesh for the sum of the electric susceptibility, spin-polarised): 2.9 min on 16 vCPUs (AMD EPYC).", "phono3py and FourPhonon, phonon Boltzmann transport with three-phonon scattering and randomly sampled four-phonon processes, after a fit of force constants to given forces (6 atoms, 1,950 three-phonon q-points): 3.5 min on 16 vCPUs (Intel Xeon).", "Together these used 13 vCPU-hours."]}}